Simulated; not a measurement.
{"formula": "Ga2O3", "space_group": "R-3c", "property": "point defect", "of": {"defect": "Sn on Ga's site"}, "method": {"name": "r²SCAN supercell at one k-point, searched from several starting structures in PBEsol, corrected for its size, and set against HSE06's band edges, with the energies of the states that are stable or nearly so from a larger supercell of 190 atoms", "program": "VASP 6.6.1, with our DFT code for the band edges and the permittivity, and pydefect 0.10.1 for the correction", "known_error": "Twenty donors' levels were 0.15 eV from measured ones on average, but the seven deeper than 0.1 eV were 0.4 off and the worst 1.4; formation energies were 0.5 eV off for Schottky and Frenkel pairs, nearly all in halides, and a like calculation of neutral oxygen vacancies was 0.8 eV off; those tests had no larger supercell."}, "notes": ["Charges from +1 to −1 were calculated, in a supercell of 80 atoms whose images lie 10.0 Å apart. There, at one mean-value k-point, away from Γ, VASP relaxed ten defect structures with PBEsol, and then, with r²SCAN, the best at each charge that the defect held. A relaxation stops, often at its first step in the second functional, once it is predicted to gain under 4 meV more in the first or 8 meV in the second, and that gain is counted. One that runs out of steps may have up to 50 meV left. The size correction (after Kumagai and Oba) uses a static permittivity of 12.3 to 18.0 by axis.", "A DX centre isn't ruled out, since the search has missed that deep state of charge −1 in other such donors. Only the nearest neighbours are listed, so longer bonds may be left out. HSE06 often makes so wide a gap too narrow, by a few tenths of an eV or, in the widest, by over 2 eV, so levels may lie further from one edge or both than is given, and one just inside the true gap may be missed. The edges' error also passes into the formation energies of charged states, and of those with a shallow or localised carrier.", "The remaining notes are on the crystal's structure and ground state.", "The measured crystal that matches it was made under high pressure, and may be only metastable at normal pressure.", "A real form can lie above another if it is made at high pressure or temperature. DFT can also misrank two forms, as r²SCAN puts rutile above anatase, and hcp Co above bcc.", "The gap in r²SCAN is typically 20 to 30% too narrow, by our tests."], "caution": "The crystal's structure or ground state is in some doubt; see the notes after the results.", "structure": {"cell": {"a": 4.985, "c": 13.441}, "sites": [["Ga", "12c", 0, 0, 0.1446], ["O", "18e", 0.3036, 0, 0.25]], "relaxed_in": "r²SCAN", "starting_structure": "a measured one from the Crystallography Open Database"}, "values": {"host_band_gap_eV": 4.62, "stable_charges": [1, 0], "further_charges_may_be_stable": true, "transition_levels": [{"charges": "+1/0", "above_valence_band_eV": 4.6, "below_conduction_band_eV": 0.02, "kind": "shallow donor"}], "formation_energy_with_fermi_level_at_valence_band_top_eV": {"+1": -2.71, "0": 1.89}, "formation_energy_with_fermi_level_in_mid_gap_eV": -0.4, "growth_for_these_energies": {"favours_the_defect": "most", "chemical_potentials_from_elements_at_0_K_eV": {"Sn": 0.0, "Ga": -0.93}, "in_equilibrium_with": ["elemental Sn", "solid Ga₄SnO₈ (structure by analogy)"]}}, "measured": ["Measured on Ga2O3 (β, C2/m): defect level below the conduction band 10 meV (for Sn, donor, activation energy)."], "ground_state": {"method": "r²SCAN", "program": "our DFT code", "energy_above_hull_meV_per_atom": 18, "magnetic_order": "none"}, "notes_on_the_results": {"notes": ["Aligned by the mean electrostatic potential, HSE06's valence-band top lies 0.80 eV below r²SCAN's, and its conduction-band bottom 0.27 eV above r²SCAN's, whose gap is 3.55 eV with the supercell's settings. Unless it is said below, a deep level stays put while those edges move, so its depth changes by that edge's shift.", "With r²SCAN, VASP also relaxed the states that are stable or nearly so in a larger supercell, of 190 atoms whose images lie 13.3 Å apart, and corrected them likewise. That changed their energies by −0.01 eV at +1. The results include those changes, while the structures and any other state's energy are the first cell's. Counting from the valence-band top, the first cell alone gave (+1/0) shallow, about 0.018 eV from the conduction-band bottom by a hydrogen-like model.", "The level (+1/0) is shallow: no deeper state of its electron was found by a search that began in PBEsol, and a hydrogen-like model with a calculated band mass of 0.26 free-electron masses binds it by roughly 0.018 eV.", "At a charge of +1, it has 6 O at 2.01 to 2.10 Å, where Ga had 6 O at 1.93 to 2.07 Å.", "O₂ is taken as no richer than at 1000 K and 1 bar, and all else is at 0 K. With the Fermi level less than 2.71 eV above the valence-band top its energy is below zero, so it would form until it had pushed the Fermi level back.", "The remaining notes are on the crystal's structure and ground state.", "The crystal lies 18 meV per atom above another structure of this formula, a measured one (COD 2004987) in space group C2/m."]}, "run_times": {"this_property": ["Our DFT code, r²SCAN single point (10 atoms, 98 k-points): 4 s on 4 vCPUs (AMD EPYC).", "Our DFT code, HSE06 single point with band energies (10 atoms, 4×4×4 k-mesh, bands at 1 k-point): 14 s on 16 vCPUs (AMD EPYC).", "Our DFT code, r²SCAN single point with band energies (10 atoms, 6×6×6 k-mesh, bands at 4 k-points): 6 s on 4 vCPUs (AMD EPYC).", "Our DFT code, r²SCAN DFPT Γ-point phonons, permittivity and Born charges with their ground state (10 atoms, 98 k-points, 98-point k-mesh for the density and further k-points of its own for the field's response): 11 s on 16 vCPUs (AMD EPYC).", "pydefect, finite-size charge corrections, 15 runs: 2 to 3 s each on 4 vCPUs (AMD EPYC), summing to 36 s.", "Its runs, timed or not, include those on the perfect crystal, and any on an element, but not those behind its hull of competing phases."]}}